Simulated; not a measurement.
{"formula": "Ba2O(SO4)", "space_group": "C2/m", "property": "spin–orbit splittings at the band edges", "method": {"name": "r²SCAN with spin–orbit coupling", "program": "dft", "known_error": "In our tests on 11 semiconductors with no atom heavier than tellurium, r²SCAN's split-off energies were typically 5% under the measured ones (in Carrier and Wei, arXiv:cond-mat/0403409), while its gaps are usually too narrow, and its spin splittings have had only one test against measurement (Sakano et al., arXiv:1205.3005)."}, "notes": ["The bands, and so the gap, were made self-consistent with spin–orbit coupling, with no atom moved.", "The crystal has an inversion, which with time reversal keeps every level twofold, so no band's spins are split.", "Coordinates of k are in the reciprocal axes of the conventional cell.", "The remaining notes are on the crystal's structure and ground state.", "The gap in r²SCAN is typically 20 to 30% too narrow, by our tests."], "values": {"r²SCAN_gap_without_the_coupling_eV": 4.0, "r²SCAN_gap_with_the_coupling_eV": 4.0, "valence_top_at": "zone-boundary point k = (1, 0, −0.5)", "conduction_bottom_at": "Γ", "valence_spin_splitting_meV": 0, "valence_spin_splitting_coefficient_α_eV_Å": 0, "conduction_spin_splitting_meV": 0, "conduction_spin_splitting_coefficient_α_eV_Å": 0}, "structure": {"cell": {"a": 14.367, "b": 5.845, "c": 7.504, "beta": 116.17}, "sites": [["Ba", "4i", 0.0224, 0, 0.2736], ["Ba", "4i", 0.3473, 0, 0.8906], ["S", "4i", 0.3315, 0, 0.3525], ["O", "4g", 0, 0.2479, 0], ["O", "4i", 0.221, 0, 0.3153], ["O", "4i", 0.3995, 0, 0.5679], ["O", "8j", 0.1489, 0.2918, 0.7412]], "relaxed_in": "r²SCAN", "starting_structure": "a calculated one from the Open Quantum Materials Database"}, "ground_state": {"method": "r²SCAN", "program": "dft", "energy_above_hull_meV_per_atom": 28, "magnetic_order": "none"}, "notes_on_the_results": {"notes": ["Without the coupling, neither edge is a threefold level that lies clear of the other bands, so no split-off energy is given."]}, "run_times": {"this_property": ["r²SCAN+SOC single point with band energies (16 atoms, 36 k-points, with a search for the band edges over many further k-points): 17 s on 16 vCPUs (AMD EPYC)."]}}